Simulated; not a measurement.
{"formula": "K2GaAlSe4", "space_group": "I-4", "property": "relaxed structure and formation energy", "method": {"name": "r²SCAN+rVV10", "program": "dft"}, "notes": ["A learned potential took the relaxation's first steps, and DFT finished it. No distortion of lower symmetry was looked for, except any that an order of spins or orbitals brings, so the crystal may be unstable against one.", "The hull is built from a list of measured and predicted phases of these elements, in the same method. Most of those were relaxed by a learned potential and then loosely by DFT, which in a few left the potential's cell as it was.", "A label such as K1 counts that element's sites, in the structure's order.", "Our list of phases has no other structure of this formula, so none was compared.", "The gap in r²SCAN+rVV10 is typically 20 to 30% too narrow, by our tests."], "structure": {"cell": {"a": 7.24, "c": 8.533}, "sites": [["K", "2a", 0, 0, 0], ["K", "2c", 0, 0.5, 0.25], ["Ga", "2b", 0, 0, 0.5], ["Al", "2d", 0, 0.5, 0.75], ["Se", "8g", 0.1602, 0.2497, 0.6283]], "relaxed_in": "r²SCAN+rVV10", "before_relaxation": {"source": "a calculated one from the Alexandria database", "space_group": "I-4", "cell": {"a": 7.3, "c": 8.972}, "sites": [["K", "2a", 0, 0, 0], ["K", "2c", 0, 0.5, 0.25], ["Ga", "2b", 0, 0, 0.5], ["Al", "2d", 0, 0.5, 0.75], ["Se", "8g", 0.1581, 0.2507, 0.6282]]}}, "values": {"formation_energy_eV_per_atom": -1.185, "energy_above_hull_meV_per_atom": 51, "cohesive_energy_eV_per_atom": 3.61, "band_gap_eV": 2.79, "gap_is_direct": true, "least_direct_gap_eV": 2.79, "density_g_per_cm3": 3.64, "volume_Å3_per_atom": 27.96, "magnetic_order": "none", "dimensions_of_bonding": 3, "is_polar": false, "nearest_neighbours_Å": {"Al–Se": 2.39, "Ga–Se": 2.41, "K–Se": 3.22}, "neighbours": {"K1": "8 Se (4 at 3.25 and 4 at 3.83 Å)", "K2": "8 Se (4 at 3.22 and 4 at 3.88 Å)", "Ga": "4 Se at 2.41 Å [GaSe₄ tetrahedron, angles 102 to 126°]", "Al": "4 Se at 2.39 Å [AlSe₄, with angles of 101 and 128°]", "Se": "1 Al at 2.39 Å, 1 Ga at 2.41 Å (Al–Se–Ga 122°) and 4 K (2 at 3.22 to 3.25 and 2 at 3.83 to 3.88 Å)"}, "lowest_mixture_of_other_formulas": [{"formula": "KAlSe2", "space_group": "C2/c", "share_of_atoms": 0.5, "formation_energy_eV_per_atom": -1.342, "structure_is_from": "the Materials Project"}, {"formula": "KGaSe2", "space_group": "C2/c", "share_of_atoms": 0.5, "formation_energy_eV_per_atom": -1.13, "structure_is_from": "Alexandria"}], "energy_above_that_mixture_meV_per_atom": 51}, "notes_on_the_results": {"notes": ["Through its 4 Se, Ga shares corners with 4 Al. Through its 4 Se, Al shares corners with 4 Ga. That count leaves out K.", "The formation energy is relative to bcc K, α-Ga, fcc Al and trigonal Se.", "No moments survive from a start with parallel spins.", "The band gap is direct, at Γ."], "on_the_method": {"known_error": "On compounds with a large volume per atom in our tests, it missed measured formation enthalpies by 0.06 eV per atom and volumes by 1.7% on average. Its competing phases and elements may have used any of our builds. Put on one zero, their energies agreed within 0.13 meV per atom in nine of ten, but about one magnetic run in fifty ended in another state."}}, "run_times": {"relaxation_and_ground_state": ["The learned potential PET-MAD, first guess at the structure, which DFT may not use (8 atoms): 10 s on 4 vCPUs (AMD EPYC).", "r²SCAN+rVV10 single point, 2 runs (8 atoms): 12 s (4×4×4 k-mesh, spin-polarised) and 12 s (192 k-points) on 4 vCPUs.", "r²SCAN+rVV10 relaxation (8 atoms, 4×4×4 k-mesh, 5 steps): 11 s on 4 vCPUs (AMD EPYC).", "r²SCAN+rVV10 single point with band energies, 2 runs (8 atoms, 4×4×4 k-mesh): 6 s (bands at 3 k-points) and 10 s (bands at 42 k-points) on 4 vCPUs (AMD EPYC).", "Together these used 4.1 vCPU-minutes."]}}